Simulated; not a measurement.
{"formula": "Na4PoSe", "space_group": "P4/mmm", "property": "orbital make-up of the electronic states", "method": {"name": "r²SCAN+rVV10, with Löwdin's projections of the states", "program": "our DFT code", "known_error": "In our tests on 61 crystals, our DFT code and VASP agreed within 0.05 eV on a centre and 1 point on a share nine times in ten, but another choice of orbitals often changes a share by 10 to 60% of itself, and typically moves a centre by 0.1 eV, or by 0.3 for an early metal's d and 0.7 for a metal's p."}, "notes": ["Our DFT code projects the states on free atoms' orbitals, made orthogonal by Löwdin's method, and our own script averages over energy, so counts and shares are approximate.", "A shell's centre is the mean energy of the middle 80% of its filled states, over all its element's atoms, and its marks are the means around their 10% and 90% points. Its count includes its share of the bonds, so a formally empty shell has one too.", "Energies are from the valence-band top, and states are counted down to −17 eV. A shell may have gaps between its marks, so its centre is a mean and needn't be a level. Weight in a distant band can pull a mark far out, and the centre too.", "The shares of the highest filled and the lowest empty state are means over any states that are degenerate with them. Those within 0.3 eV can differ, since a flatter band nearby can outweigh that state.", "These states are calculated without spin–orbit coupling, which would split Po 6p and Se 4p.", "The remaining notes are on the crystal's structure and ground state.", "Nearly all the compounds of Po from which the hull is built are copies of like elements' compounds, so a missing competing phase is likelier than usual.", "Without spin–orbit coupling, the gap in r²SCAN+rVV10 of a compound of Pb, Bi or Po can be far wider than the real one, as it is in PbTe and Bi₂Te₃.", "With spin–orbit coupling a gap in r²SCAN+rVV10 is usually too narrow, so it needn't be nearer the real one than the gap without."], "caution": "Some of these results are doubtful; see the notes after them.", "structure": {"cell": {"a": 4.989, "c": 7.15}, "sites": [["Na", "4i", 0, 0.5, 0.2676], ["Po", "1a", 0, 0, 0], ["Se", "1d", 0.5, 0.5, 0.5]], "relaxed_in": "r²SCAN+rVV10", "starting_structure": "a guess, made by putting other elements into another crystal's structure, with its cell estimated from like compounds, by learned potentials and a fit to DFT's volumes"}, "values": {"filled_shells": {"Po 6p": {"electrons_per_atom": 5.3, "centre_eV": -0.77, "lower_mark_eV": -1.7, "upper_mark_eV": -0.2}, "Se 4p": {"electrons_per_atom": 5.3, "centre_eV": -1.19, "lower_mark_eV": -1.9, "upper_mark_eV": -0.6}}, "shares_within_0.3_eV_of_the_valence_band_top_percent": {"Po 6p": 89, "Se 4p": 9, "the rest": 2}, "shares_within_0.3_eV_of_the_conduction_band_bottom_percent": {"Po 6p": 4, "Se 4p": 3, "the rest": 93}, "shares_of_the_highest_filled_state_percent": {"Po 6p": 99, "the rest": 1}, "shares_of_the_lowest_empty_state_percent": {"the rest": 100}}, "ground_state": {"method": "r²SCAN+rVV10", "program": "our DFT code", "energy_above_hull_meV_per_atom": 20, "magnetic_order": "none"}, "notes_on_the_results": {"notes": ["The rest of the states lies in shells that aren't named, such as most elements' outer s, or in no orbital, as between the atoms. At the conduction-band bottom it is so large that the named shells are a poor description. Most metals' empty p shells aren't projected on, so their neighbours' counts and shares take in part of that weight."]}, "run_times": {"this_property": ["Our DFT code, r²SCAN+rVV10 single point with density of states (6 atoms, 100 k-points, 968-point k-mesh for the density of states): 13 s on 16 vCPUs (Intel Xeon)."]}}